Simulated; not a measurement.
{"formula": "Mg9Si5", "space_group": "P6_3/m", "property": "Seebeck coefficient against doping and temperature", "of": {"carriers": "electrons"}, "method": {"name": "Boltzmann equation at a constant relaxation time, on r²SCAN's bands with spin–orbit coupling", "program": "The DFT code and BoltzTraP2 26.3.1", "known_error": "In our tests on six undoped semimetals at 300 K, it had the wrong sign in four, and missed the measured coefficients by 9 to 177 μV/K. In later tests with the DFT code on ScAs and WSi₂, whose bands overlap by over 1 eV, it had the right signs, and missed their small coefficients by up to 7 μV/K. In our tests on 18 doped crystals with gaps under 1 eV in r²SCAN, it missed 76 measured coefficients by 24 μV/K in the median, and nine in ten by under 100. Our checks add no k-points between the lines that a note describes, so a value can occasionally be off by several times what they show, above all where many bands cross near an edge, as in a supercell."}, "notes": ["Each mass is that of one parabolic band with as many electrons and the same conductivity or Seebeck coefficient. Those are of the electrons alone, and count the undoped crystal's own among them.", "The values without an axis are for grains of all orientations side by side.", "While one sign of carrier conducts, the coefficient depends on how the relaxation time changes with energy, and not on its length. The second set of values has scattering in proportion to the density of states, which in doped crystals missed measurements by more, nearly always falling short, and sometimes had the wrong sign.", "The highest power factor is sought among the dopings of 10¹⁷ to 10²¹ per cm³ that give the coefficient the carriers' own sign, and leave the Fermi level within 0.5 eV of the gap.", "Doping only moves the Fermi level in the static crystal's bands, which is crude at 10²¹ per cm³. Phonon drag and polarons are left out, and whether the crystal can be so doped or so heated isn't calculated."], "caution": "Some of these results are doubtful; see the notes after them.", "values": {"net_doping_per_cm3": [1e+18, 1e+19, 1e+20, 1e+21], "seebeck_coefficient_microvolt_per_K": {"300 K": [-87, -204, -110, -30], "600 K": [-50, -109, -175, -64], "900 K": [-28, -50, -165, -96]}, "seebeck_coefficient_with_scattering_by_density_of_states_microvolt_per_K": {"300 K": [null, -119, -39, -13], "600 K": [22, -10, -73, -20], "900 K": [23, 15, -49, -30]}, "seebeck_coefficient_by_axis_microvolt_per_K": {"a": {"300 K": [-237, -217, -101, -21], "600 K": [-189, -211, -162, -60], "900 K": [-130, -145, -183, -96]}, "c": {"300 K": [64, -179, -126, -35], "600 K": [52, -15, -193, -67], "900 K": [39, 17, -147, -96]}}, "conductivity_over_relaxation_time_1e18_per_ohm_m_s": {"300 K": [0.59, 1.3, 11, 69], "600 K": [3.0, 3.2, 10, 66], "900 K": [7.2, 7.3, 11, 63]}, "conductivity_over_relaxation_time_by_axis_1e18_per_ohm_m_s": {"a": {"300 K": [0.45, 1.3, 11, 41], "600 K": [1.9, 2.3, 8.9, 43], "900 K": [4.3, 4.5, 8.4, 43]}, "c": {"300 K": [0.88, 1.3, 12, 120], "600 K": [5.2, 5.0, 13, 110], "900 K": [13, 13, 16, 100]}}, "undoped_seebeck_coefficient_microvolt_per_K": {"300 K": -41, "600 K": -42, "900 K": -25}, "undoped_seebeck_coefficient_with_scattering_by_density_of_states_microvolt_per_K": {"300 K": null, "600 K": 26, "900 K": 24}, "undoped_seebeck_coefficient_by_axis_microvolt_per_K": {"a": {"300 K": -220, "600 K": -186, "900 K": -129}, "c": {"300 K": 108, "600 K": 59, "900 K": 42}}, "undoped_conductivity_over_relaxation_time_1e18_per_ohm_m_s": {"300 K": 0.57, "600 K": 3.0, "900 K": 7.2}, "undoped_conductivity_over_relaxation_time_by_axis_1e18_per_ohm_m_s": {"a": {"300 K": 0.39, "600 K": 1.8, "900 K": 4.2}, "c": {"300 K": 0.94, "600 K": 5.2, "900 K": 13}}, "undoped_carriers_of_each_sign_per_cm3": {"300 K": 2.5e+18, "600 K": 1.5e+19, "900 K": 4.2e+19}, "fermi_level_above_the_conduction_band_bottom_eV": {"300 K": [-0.02, 0.02, 0.12, 0.34], "600 K": [-0.04, -0.02, 0.09, 0.33], "900 K": [-0.05, -0.04, 0.04, 0.31]}, "conductivity_mass_in_electron_masses": {"300 K": [0.23, 0.23, 0.25, 0.41], "600 K": [0.27, 0.27, 0.28, 0.42], "900 K": [0.32, 0.32, 0.33, 0.45]}, "seebeck_mass_in_electron_masses": {"300 K": [0.57, 0.6, 0.87, 0.99], "600 K": [0.82, 0.83, 0.91, 1.1], "900 K": [0.95, 0.95, 0.99, 1.2]}, "highest_power_factor_over_relaxation_time_1e10_W_per_m_K2_s": {"300 K": 14, "600 K": 37, "900 K": 62}, "doping_at_that_power_factor_per_cm3": {"300 K": 1e+20, "600 K": 3e+20, "900 K": 5e+20}, "seebeck_coefficient_at_that_power_factor_microvolt_per_K": {"300 K": -100, "600 K": -128, "900 K": -125}, "gap_of_these_bands_eV": 0.06}, "structure": {"cell": {"a": 7.14, "c": 12.289}, "sites": [["Mg", "6h", 0.3457, 0.0719, 0.25], ["Mg", "12i", 0.0841, 0.6787, 0.0832], ["Si", "2c", "1/3", "2/3", 0.25], ["Si", "4e", 0, 0, 0.1006], ["Si", "4f", "1/3", "2/3", 0.587]], "relaxed_in": "r²SCAN", "starting_structure": "a calculated one from the Materials Project"}, "ground_state": {"method": "r²SCAN", "program": "dft", "energy_above_hull_meV_per_atom": 70, "magnetic_order": "none"}, "notes_on_the_results": {"notes": ["The undoped crystal's own electrons and holes change the coefficient by 10 μV/K or more up to 10¹⁹ per cm³ at 300 K, up to 10²⁰ at 600 K and up to 10²⁰ at 900 K, and the second set's often at heavier doping and lower temperature too. Those values hang on the gap, and on giving electrons and holes the same relaxation time. r²SCAN usually makes a gap too narrow. HSE06 gives these bands a gap of 0.17 eV.", "The bands have a gap of 0.06 eV, against a gap of 0.06 eV without spin–orbit coupling. A narrow gap or an overlap can change much with the method, and these results with it.", "The sums count the calculated bands' states within 1.2 eV of the band edges, with BoltzTraP2's limit on the Fermi function's argument (fd._FD_XMAX) set to 60. For the second set, our script finds the mean squared velocity at each energy in bins of 0.005 meV, on up to eight randomly shifted k-meshes.", "BoltzTraP2 interpolated the bands from 738 k-points that symmetry leaves distinct, and misses further points near the edges by about 2 meV. The crystal's lattice planes lie up to 12.3 Å apart, so each k-point near a band edge was put on a line of 12 across the zone, at right angles to those planes. As a check, the sums were repeated with lines of half as many, and with a Fourier series that is smoother from one line to the next, and on a coarser mesh of the interpolated bands, each time with other random shifts. That changes the given tables of Seebeck coefficients and conductivities by 5% or less, with a coefficient's size taken as at least 86 μV/K and at most 500. Any that it changes by over 5%, or doesn't give, is null, as is an axis's coefficient wherever its conductivity is. So is any mass or power factor that rests on one, or itself changes by over 10%, or whose best doping isn't settled.", "The undoped values hang on the gap, and the coefficient above all on the assumption that electrons and holes have the same relaxation time. At 600 and 900 K the two sets disagree even in its sign, so the bands alone don't settle it.", "The remaining notes are on the crystal's structure and ground state.", "Learned potentials relaxed some other structures of this formula and put them higher, and DFT didn't calculate them, so one may still be lower.", "In r²SCAN, a gap as narrow as this crystal's is often half the real one, or less."]}, "run_times": {"this_property": ["r²SCAN+SOC single point with band energies, 8 runs (28 atoms, 48 k-points): from 19 s (bands at 12 k-points) to 7.9 min (bands at 134 k-points) on 16 vCPUs, summing to 24 min.", "BoltzTraP2, band interpolation and Boltzmann transport, 4 runs (28 atoms, 16 bands): from 18 s to 36 s (both of those: 738 irreducible k-points) on 4 vCPUs (AMD EPYC), summing to 1.9 min.", "Together these used 6.5 vCPU-hours."]}}